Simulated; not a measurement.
{"formula": "KPaSb2", "space_group": "R-3m", "property": "spin–orbit splittings at the band edges", "method": {"name": "r²SCAN with spin–orbit coupling", "program": "dft", "known_error": "In our tests on 11 semiconductors with no atom heavier than tellurium, r²SCAN's split-off energies were typically 5% under the measured ones (in Carrier and Wei, arXiv:cond-mat/0403409), while its gaps are usually too narrow, and its spin splittings have had only one test against measurement (Sakano et al., arXiv:1205.3005)."}, "notes": ["The bands, and so the gap, were made self-consistent with spin–orbit coupling, with no atom moved.", "The crystal has an inversion, which with time reversal keeps every level twofold, so no band's spins are split.", "Coordinates of k are in the reciprocal axes of the conventional cell.", "The remaining notes are on the crystal's structure and ground state.", "Few compounds of Pa have been made, so a missing competing phase is likelier than usual.", "Without spin–orbit coupling, a narrow gap in r²SCAN+rVV10 of a compound of Sb, Te, Hg or Tl can be too wide as well as too narrow.", "With spin–orbit coupling a gap in r²SCAN+rVV10 is usually too narrow, so it needn't be nearer the real one than the gap without."], "values": {"r²SCAN_gap_without_the_coupling_eV": 0.98, "r²SCAN_gap_with_the_coupling_eV": 0.86, "valence_top_at": "near k = (0.15, 0.15, 0)", "conduction_bottom_at": "near k = (0, 0.21, 1.42)", "valence_spin_splitting_meV": 0, "valence_spin_splitting_coefficient_α_eV_Å": 0, "conduction_spin_splitting_meV": 0, "conduction_spin_splitting_coefficient_α_eV_Å": 0}, "structure": {"cell": {"a": 4.522, "c": 24.03}, "sites": [["K", "3a", 0, 0, 0], ["Pa", "3b", 0, 0, 0.5], ["Sb", "6c", 0, 0, 0.2329]], "relaxed_in": "r²SCAN+rVV10", "starting_structure": "a calculated one from the Alexandria database"}, "ground_state": {"method": "r²SCAN+rVV10", "program": "dft", "energy_above_hull_meV_per_atom": 15, "magnetic_order": "none"}, "notes_on_the_results": {"notes": ["Without the coupling, neither edge is a threefold level that lies clear of the other bands, so no split-off energy is given."]}, "run_times": {"this_property": ["r²SCAN single point, 2 runs (4 atoms): 5 s (64 k-points) and 8 s (256 k-points) on 4 vCPUs (Intel Xeon).", "r²SCAN single point with band energies, 4 runs (4 atoms, 64 k-points): from 7 s (bands at 30 k-points) to 10 s (bands at 52 k-points) on 4 vCPUs (Intel Xeon), summing to 32 s.", "r²SCAN+SOC single point with band energies (4 atoms, 64 k-points, with a search for the band edges over many further k-points): 8 s on 16 vCPUs (Intel Xeon).", "Together these used 5.1 vCPU-minutes."]}}